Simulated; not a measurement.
{"formula": "ZrV3O9", "space_group": "Cc", "property": "a calculation that gave no result", "of": {"calculation": "the phonons' Boltzmann equation", "settings": {"functional": "r2SCAN+U", "temperature": 300, "grain": 100}}, "method": {"name": "the phonons' Boltzmann equation, for the crystal as relaxed in r²SCAN+U (U = 1 eV on V)", "program": "dft"}, "notes": ["The remaining notes are on the crystal's structure and ground state.", "r²SCAN+U can choose the wrong magnetic order, or give one to a crystal that really has none.", "A U can give moments to a compound with one d electron that really has none, as it does the metal SrVO₃, and VO₂, whose ions really pair."], "caution": "The crystal's structure or ground state is in some doubt; see the notes after the results.", "structure": {"cell": {"a": 14.614, "b": 7.177, "c": 10.494, "beta": 126.59}, "sites": [["Zr", "4a", 0, 0.2435, 0], ["V", "4a", 0.129, 0.4064, 0.8186], ["V", "4a", 0.2542, 0.0427, 0.7554], ["V", "4a", 0.3637, 0.3983, 0.6741], ["O", "4a", 0.0266, 0.3528, 0.8423], ["O", "4a", 0.0914, 0.4563, 0.1613], ["O", "4a", 0.145, 0.0805, 0.1013], ["O", "4a", 0.2009, 0.1934, 0.822], ["O", "4a", 0.2461, 0.4896, 0.5034], ["O", "4a", 0.3241, 0.1718, 0.6957], ["O", "4a", 0.3489, 0.1059, 0.3998], ["O", "4a", 0.4028, 0.4698, 0.3316], ["O", "4a", 0.4698, 0.3779, 0.655]], "relaxed_in": "r²SCAN+U (U = 1 eV on V)", "starting_structure": "a calculated one from the Alexandria database"}, "ground_state": {"method": "r²SCAN+U", "program": "dft", "energy_above_hull_meV_per_atom": 50, "magnetic_order": "ferromagnetic", "kind_of_order_is_decided_in_this_method": false}, "notes_on_the_results": {"notes": ["The conductivity isn't settled, since in 8 of the 71 pairs of displaced supercells the electrons settled with other magnetic moments than the crystal's at rest.", "The remaining notes are on the crystal's structure and ground state.", "The magnetic order is undecided, since the lowest states are too close to rank with confidence."]}, "run_times": {"this_calculation": ["Drawing of randomly displaced supercells: 5 s on 4 vCPUs (AMD EPYC).", "r²SCAN+U single point, 92 runs (spin-polarised): from 60 s (78 atoms, 4 k-points) to 27 min (130 atoms, 4 k-points) on 4 vCPUs, summing to 7.3 h.", "r²SCAN+U single point, 43 runs (spin-polarised): from 38 s (78 atoms, 4 k-points) to 4.3 min (130 atoms, 12 k-points) on 16 vCPUs, summing to 72 min.", "r²SCAN+U single point, 11 runs (spin-polarised): from 5 s (78 atoms, 2×2×2 k-mesh) to 8 s (130 atoms, 6 k-points) on one H100 GPU, summing to 63 s.", "Together these used 48 vCPU-hours and 63 s of an H100."]}}